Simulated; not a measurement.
{"formula": "Sr5MnS6", "space_group": "C2/m", "property": "effective masses", "method": {"name": "r²SCAN+rVV10 without spin–orbit coupling or phonons, as the bare bands' conductivity masses, averaged over each edge's carriers at 300 K", "program": "The DFT code and BoltzTraP2 26.3.1", "known_error": "We have no test on magnets or on bands as narrow as its holes', whose masses depend strongly on the functional, and whose real carriers often hop as small polarons."}, "notes": ["A carrier's mass is the harmonic mean over directions.", "The distance to the next band is the least at one k-point, among the states within 0.1 eV of the edge.", "The moments are held in their order, which a real crystal may have lost at 300 K. Another order, even of nearly the same energy, can halve or double a heavy mass.", "The remaining notes are on the crystal's structure and ground state.", "Without a U, the gap in r²SCAN+rVV10 of a compound with moments on an open d shell can be several times too narrow.", "r²SCAN+rVV10 can choose the wrong magnetic order, or give one to a crystal that really has none."], "structure": {"cell": {"a": 7.214, "b": 12.503, "c": 7.204, "beta": 109.49}, "sites": [["Sr", "2a", 0, 0, 0], ["Sr", "4g", 0, 0.3324, 0], ["Sr", "4h", 0, 0.1664, 0.5], ["Mn", "2d", 0, 0.5, 0.5], ["S", "4i", 0.2661, 0, 0.7366], ["S", "8j", 0.2378, 0.3421, 0.7396]], "relaxed_in": "r²SCAN+rVV10", "starting_structure": "a calculated one from the Alexandria database"}, "values": {"electron_mass_mₑ": 0.53, "electron_masses_by_direction_mₑ": {"at 4° from c": 0.58, "across that direction": 0.51}, "electron_density_of_states_mass_mₑ": 1.1, "effective_density_of_conduction_states_at_300_K_per_cm3": 2.9e+19, "distance_to_the_next_conduction_band_of_its_spin_eV": 0.43, "hole_mass_mₑ": 14, "hole_masses_by_direction_mₑ": {"at 14° from a": 7.6, "along b": 21, "at 14° from the normal to the ab plane": 29}, "hole_density_of_states_mass_mₑ": 8.3, "effective_density_of_valence_states_at_300_K_per_cm3": 6e+20, "distance_to_the_next_valence_band_of_its_spin_eV": 0.0}, "ground_state": {"method": "r²SCAN+rVV10", "program": "dft", "energy_above_hull_meV_per_atom": 72, "magnetic_order": "antiferromagnetic"}, "notes_on_the_results": {"notes": ["The magnetic cell is twice as large as the crystal's primitive cell. That folds the bands, so the next band can be the same one, brought from another wavevector.", "The remaining notes are on the crystal's structure and ground state.", "The spins lie 7.2 Å or more apart and hardly couple, so they would be paramagnetic at all but the lowest temperatures."]}, "run_times": {"this_property": ["r²SCAN+rVV10 single point with band energies, 5 runs (24 atoms, 60 k-points, spin-polarised): from 28 s (bands at 32 k-points) to 2.2 min (bands at 320 k-points) on 16 vCPUs (AMD EPYC), summing to 7.4 min.", "BoltzTraP2, band interpolation and Boltzmann transport (24 atoms, 16 bands, 493 irreducible k-points): 6 s on 4 vCPUs (AMD EPYC).", "Together these used 2.0 vCPU-hours."]}}